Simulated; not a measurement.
{"formula": "RbLaW2O8", "space_group": "C2/m", "property": "electric field gradients and quadrupole couplings", "method": {"name": "r²SCAN", "program": "dft", "known_error": "In our tests on 74 crystals, 83 quadrupole couplings of various elements lay typically 10% from the measured ones, and within 25% four times in five, though small ones can be far off."}, "notes": ["The gradients are for atoms at rest. Vzz is the tensor's principal value of largest size. A coupling is the size of eQVzz/h, for the isotope's tabulated quadrupole moment Q (Stone, IAEA, INDC(NDS)-0833, 2021). A site's number counts its element's sites in the structure's order.", "Spin–orbit coupling is left out, which can move the gradients at and beside W. In our tests it moved some heavy elements' by next to nothing, and Bi's in Bi₂Se₃ by over half.", "We haven't compared a gradient at W1 and W2 with measurement, so the known error doesn't cover it.", "The remaining notes are on the crystal's structure and ground state.", "In a wide-gap oxide of Ti, V, Nb, Ta, Mo or W, the gap in r²SCAN is typically 0 to 15% below the measured edge of absorption, by our tests."], "caution": "Some of these results are doubtful; see the notes after them.", "structure": {"cell": {"a": 10.39, "b": 10.941, "c": 7.682, "beta": 126.03}, "sites": [["Rb", "4i", 0.1853, 0, 0.5322], ["La", "4g", 0, 0.1973, 0], ["W", "4h", 0, 0.3369, 0.5], ["W", "4i", 0.3024, 0, 0.0672], ["O", "4i", 0.0836, 0, 0.9084], ["O", "4i", 0.4859, 0, 0.6547], ["O", "8j", 0.0438, 0.2389, 0.3571], ["O", "8j", 0.1667, 0.3745, 0.0519], ["O", "8j", 0.2154, 0.3743, 0.7307]], "relaxed_in": "r²SCAN", "starting_structure": "a measured one from the Crystallography Open Database"}, "values": {"sites": {"Rb": {"Vzz_1e21_V_per_m2": -3.43, "asymmetry": 0.97, "isotope": "87Rb", "quadrupole_coupling_size_MHz": 11.1, "highest_NQR_line_MHz": 6.34}, "La": {"Vzz_1e21_V_per_m2": 5.09, "asymmetry": 0.96, "Vzz_axis": "at 73° to its shortest bond (to O)", "isotope": "139La", "quadrupole_coupling_size_MHz": 25.3, "highest_NQR_line_MHz": 4.9}, "W1": {"Vzz_1e21_V_per_m2": 21.0, "asymmetry": 0.78}, "W2": {"Vzz_1e21_V_per_m2": -13.7, "asymmetry": 0.87}, "O1": {"Vzz_1e21_V_per_m2": -2.59, "asymmetry": 0.61, "isotope": "17O", "quadrupole_coupling_size_MHz": 1.6, "highest_NQR_line_MHz": 0.452}, "O2": {"Vzz_1e21_V_per_m2": -3.49, "asymmetry": 0.18, "isotope": "17O", "quadrupole_coupling_size_MHz": 2.16, "highest_NQR_line_MHz": 0.644}, "O3": {"Vzz_1e21_V_per_m2": 0.5, "asymmetry": 0.83, "isotope": "17O", "quadrupole_coupling_size_MHz": 0.309, "highest_NQR_line_MHz": 0.084}, "O4": {"Vzz_1e21_V_per_m2": -1.1, "asymmetry": 0.87, "isotope": "17O", "quadrupole_coupling_size_MHz": 0.68, "highest_NQR_line_MHz": 0.184}, "O5": {"Vzz_1e21_V_per_m2": -3.22, "asymmetry": 0.73, "isotope": "17O", "quadrupole_coupling_size_MHz": 2.0, "highest_NQR_line_MHz": 0.551}}}, "ground_state": {"method": "r²SCAN", "program": "dft", "energy_above_hull_meV_per_atom": 0, "magnetic_order": "none"}, "notes_on_the_results": {"notes": ["Where the asymmetry is near 1, Vzz's sign and axis say little."]}, "run_times": {"this_property": ["r²SCAN single point with electric field gradients (24 atoms, 120 k-points): 10 s on 16 vCPUs (AMD EPYC)."]}}